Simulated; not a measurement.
{"formula": "C8H16N4S2", "space_group": "C2/c", "property": "orbital make-up of the electronic states", "method": {"name": "r²SCAN+rVV10, with Löwdin's projections of the states", "program": "our DFT code", "known_error": "In our tests on 61 crystals, our DFT code and VASP agreed within 0.05 eV on a centre and 1 point on a share nine times in ten, but another choice of orbitals often changes a share by 10 to 60% of itself, and typically moves a centre by 0.1 eV, or by 0.3 for an early metal's d and 0.7 for a metal's p."}, "notes": ["Our DFT code projects the states on free atoms' orbitals, made orthogonal by Löwdin's method, and our own script averages over energy, so counts and shares are approximate.", "A shell's centre is the mean energy of the middle 80% of its filled states, over all its element's atoms, and its marks are the means around their 10% and 90% points. Its count includes its share of the bonds, so a formally empty shell has one too.", "Energies are from the valence-band top, and states are counted down to −12 eV. A shell may have gaps between its marks, so its centre is a mean and needn't be a level. Weight in a distant band can pull a mark far out, and the centre too.", "The shares of the highest filled and the lowest empty state are means over any states that are degenerate with them. Those within 0.3 eV can differ, since a flatter band nearby can outweigh that state.", "The rest of the states lies in shells that aren't named, such as most elements' outer s, or in no orbital, as between the atoms."], "caution": "Some of these results are doubtful; see the notes after them.", "values": {"filled_shells": {"C 2p": {"electrons_per_atom": 2.8, "centre_eV": -5.8, "lower_mark_eV": -9.9, "upper_mark_eV": -2.9}, "H 1s": {"electrons_per_atom": 0.7, "centre_eV": -6.38, "lower_mark_eV": -11.1, "upper_mark_eV": -3.1}, "N 2p": {"electrons_per_atom": 3.7, "centre_eV": -5.74, "lower_mark_eV": -10.6, "upper_mark_eV": -1.0}, "S 3p": {"electrons_per_atom": 4.4, "centre_eV": -1.85, "lower_mark_eV": -5.5, "upper_mark_eV": -0.4}}, "shares_within_0.3_eV_of_the_valence_band_top_percent": {"N 2p": 48, "C 2p": 25, "S 3p": 11, "H 1s": 8, "the rest": 9}, "shares_within_0.3_eV_of_the_conduction_band_bottom_percent": {"C 2p": 38, "N 2p": 29, "S 3p": 28, "H 1s": 1, "the rest": 5}, "shares_of_the_highest_filled_state_percent": {"N 2p": 42, "S 3p": 24, "C 2p": 22, "H 1s": 6, "the rest": 7}, "shares_of_the_lowest_empty_state_percent": {"C 2p": 37, "N 2p": 29, "S 3p": 26, "H 1s": 1, "the rest": 6}}, "structure": {"cell": {"a": 15.602, "b": 5.985, "c": 11.95, "beta": 103.72}, "sites": [["C", "8f", 0.023, 0.1346, 0.3748], ["C", "8f", 0.0384, 0.2021, 0.7192], ["C", "8f", 0.0903, 0.1551, 0.2987], ["C", "8f", 0.2144, 0.2529, 0.0343], ["H", "8f", 0.0059, 0.2974, 0.4045], ["H", "8f", 0.0216, 0.2987, 0.6393], ["H", "8f", 0.0494, 0.0311, 0.4503], ["H", "8f", 0.0984, 0.2741, 0.7738], ["H", "8f", 0.0992, 0.3284, 0.2751], ["H", "8f", 0.155, 0.0902, 0.3428], ["H", "8f", 0.1493, 0.0468, 0.125], ["H", "8f", 0.2373, 0.0711, 0.5689], ["N", "8f", 0.0587, 0.0285, 0.191], ["N", "8f", 0.2013, 0.0635, 0.0833], ["S", "8f", 0.1583, 0.4878, 0.0437]], "relaxed_in": "r²SCAN+rVV10", "starting_structure": "a measured one from the Crystallography Open Database"}, "ground_state": {"method": "r²SCAN+rVV10", "program": "our DFT code", "energy_above_hull_meV_per_atom": 175, "magnetic_order": "none"}, "notes_on_the_results": {"notes": ["What a shell has below the lowest energy that is counted, as in the 2s bands of N, O and F, is left out, so its count can be short. That limit may run through a band here, so the marks and centres of H 1s and N 2p may depend on it.", "The remaining notes are on the crystal's structure and ground state.", "Its volume ends 8% smaller than in the measured structure from which it began. The calculation leaves out thermal and zero-point expansion.", "In our tests on crystals of molecules, so narrow a gap in r²SCAN+rVV10 was typically 25 to 40% narrower than HSE06's, which may itself be too narrow."]}, "run_times": {"this_property": ["Our DFT code, r²SCAN+rVV10 single point with density of states (60 atoms, 75 k-points, 500-point k-mesh for the density of states): 1.8 min on 16 vCPUs (AMD EPYC)."]}}